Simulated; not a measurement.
{"formula": "Sr3GeO", "space_group": "Pnma", "property": "vacancy", "of": {"defect": "Sr vacancy", "charge": 0}, "method": {"name": "r²SCAN+rVV10 supercell, relaxed in a fixed cell", "program": "dft", "known_error": "In 25 pure metals the vacancy's energy was 0.3 eV from the measured one on average and up to 1.1 eV off, and five vacancies other than O's in compounds with a gap were 0.2 to 1.1 eV too low; no alloy or metallic compound was checked, and of magnetic compounds only two oxides, whose O vacancies were 0.3 and 0.9 eV too high."}, "notes": ["Only the neutral defect was calculated, though in a crystal with a gap a charged one may cost less.", "An element's sites are numbered in the order in which the structure lists them."], "caution": "The crystal's structure or ground state is in some doubt; see the notes after the results.", "values": {"formation_energy_with_its_atom_put_in_its_element_eV": null, "element_as": null, "change_of_net_moment_muB": null}, "structure": {"cell": {"a": 7.109, "b": 10.06, "c": 7.109}, "sites": [["Sr", "4c", 0.0073, 0.25, 0.0575], ["Sr", "8d", 0.2234, 0.0297, 0.7231], ["Ge", "4c", 0.4805, 0.25, -0.0046], ["O", "4a", 0, 0, 0]], "relaxed_in": "r²SCAN+rVV10", "starting_structure": "a measured one from the Crystallography Open Database"}, "ground_state": {"method": "r²SCAN+rVV10", "program": "dft", "energy_above_hull_meV_per_atom": 0, "magnetic_order": "none"}, "notes_on_the_results": {"notes": ["Its energy isn't settled. It moves atoms over 5.1 Å away by up to 0.8 Å, so the whole supercell is changing its structure. In a supercell of 60 atoms that repeats every 10.1 Å, the calculation gave 1.74 eV for the vacancy on Sr2, against fcc Sr (space group Fm-3m, ferromagnetic in r²SCAN+rVV10, unlike the real metal; the moments lower it by about 8 meV per atom). That is after 0.24 eV was taken off, by an estimate, for electrons or holes that crowd the bands. Relaxed again without the vacancy, the supercell stays 0.10 eV above the undistorted crystal, so the vacancy is set against the undistorted one, with only 0.05 eV taken off for that. A lone vacancy's energy in this crystal may be very different, so nothing here counts as a value. A learned potential (PET-OMat) gave DFT its first guess.", "The remaining notes are on the crystal's structure and ground state.", "At its size, the gap in r²SCAN+rVV10 is typically 20 to 40% too narrow, by our tests, and can be under half the real one."]}, "run_times": {"this_property": ["The learned potential PET-OMat, relaxations of a supercell with a vacancy (59 atoms, 2 defect positions): 47 s on 16 vCPUs (AMD EPYC).", "r²SCAN+rVV10 relaxation in a fixed cell, 5 runs (8 k-points): from 8.5 min (60 atoms, 6 steps) to 24 min (59 atoms, 15 steps) on 16 vCPUs, summing to 70 min.", "r²SCAN+rVV10 single point, 13 runs: from 22 s (20 atoms, 108 k-points) to 6.2 min (59 atoms, 8 k-points, spin-polarised) on 16 vCPUs, summing to 37 min.", "r²SCAN+rVV10 single point (20 atoms, 24 k-points): 23 s on 4 vCPUs (AMD EPYC).", "Together these used 29 vCPU-hours.", "Its runs, timed or not, include those on the perfect crystal, but not any shared ones behind its element's energy."]}}